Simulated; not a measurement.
{"series": "K through openings in monolayer 1T-TiS₂", "what_changes": "the opening", "about": "These values are gathered from the members' own records, and the series may have further members that aren't given here. A pair of members is compared in the methods that have both. The methods disagree on it if two put it in opposite orders, each by more than any stated margin, and it's otherwise too close to tell if one is within that margin. Signs are counted likewise. A percentage is null where the mean size is within the margin. Agreement between methods doesn't show that they're right.", "quantities": [{"quantity": "the barrier for one neutral atom to pass through, from where it lands on the upper face (0 where it falls into the opening; a low one can hide a deep trap, as it leaves out the energy to get away), in eV", "methods_and_checks": ["Plane-wave PAW DFT in our DFT code, on a neutral, free-standing sheet. r²SCAN+rVV10 (in TaS₂ and NbS₂, rev-vdW-DF2) relaxed the minima and paths, which the learned potential PET-MAD-S 1.6 proposed, and the other functionals are single points at its structures. The barriers are unchecked, as we found no measured one for a metal's passage through a known opening. Against related measurements, mostly on supported sheets or bulk crystals, r²SCAN+rVV10 missed two of our marks. Taking a top under the free atom's energy plus 0.3 eV as passable, it gave 4 of 5 reported outcomes (3 of them inferred with DFT's help), but not the only one that was blocked, Au at bilayer silica. For K on graphene it gave a binding 46% (0.46 eV) stronger, and a height just over 7% lower, than those on graphite, against marks of 25% and 7%. It met our marks on 6 bond lengths in graphene's holes (1.2% off on average; 4 are EXAFS fits of N-doped carbon powders) and on adatoms' sites and magnetism (5 of 6 right, but not Co's site). The search can miss a lower path or minimum. A second one, with other random starts and twice the effort, moved 5 of 58 random cases' barriers by over 0.1 eV: one down by 0.4 eV (53%), and four up by 8 to 14%. Another learned potential led DFT to a barrier over 0.1 eV lower in 2 of 27 (by 4 to 5%), and to such a deeper minimum in 1 of 28 (by 7% of its binding). Cells about twice as large moved 10 barriers by 0.05 eV on average (1.5% of their mean, but 45% of the smallest), and their binding energies by up to 7%, though the cases that depend most on the k-mesh weren't among them. In 4 cases VASP, on the same structures, differed by up to 0.02 eV in the barrier (at most 8%) and up to 0.13 eV in the binding energy (29% of that one)."], "members": [{"member": "no defect", "r²SCAN+rVV10": 6.2, "HSE06+rVV10": 6.19, "rev-vdW-DF2": 5.81, "RPBE": 5.52}, {"member": "one S vacancy in the upper face", "r²SCAN+rVV10": 4.74, "HSE06+rVV10": 4.63, "rev-vdW-DF2": 4.31, "RPBE": 4.53}, {"member": "two S vacancies, one in each face and as close as they can be", "r²SCAN+rVV10": 2.4, "HSE06+rVV10": 2.34, "rev-vdW-DF2": 2.21, "RPBE": 2.45}], "agreement": {"margin": 0.1, "all methods": {"on_each_member's_sign": {"agree": 3, "disagree": 0}, "on_each_pair's_order": {"agree": 3, "disagree": 0}}, "HSE06+rVV10 against r²SCAN+rVV10": {"on_each_member's_sign": {"agree": 3, "disagree": 0}, "on_each_pair's_order": {"agree": 3, "disagree": 0}, "mean_difference": -0.06, "mean_absolute_difference_as_percent_of_the_mean_size": 1.3, "mean_absolute_difference_in_changes_between_members_as_percent_of_their_mean_size": 2.6}, "rev-vdW-DF2 against r²SCAN+rVV10": {"on_each_member's_sign": {"agree": 3, "disagree": 0}, "on_each_pair's_order": {"agree": 3, "disagree": 0}, "mean_difference": -0.337, "mean_absolute_difference_as_percent_of_the_mean_size": 7.6, "mean_absolute_difference_in_changes_between_members_as_percent_of_their_mean_size": 6.3}, "RPBE against r²SCAN+rVV10": {"on_each_member's_sign": {"agree": 3, "disagree": 0}, "on_each_pair's_order": {"agree": 3, "disagree": 0}, "mean_difference": -0.28, "mean_absolute_difference_as_percent_of_the_mean_size": 7.0, "mean_absolute_difference_in_changes_between_members_as_percent_of_their_mean_size": 19.2}}}, {"quantity": "the atom's binding energy in the deepest minimum that was found at the opening with the sheet's atoms in their places, from the free atom (positive where it binds), in eV", "methods_and_checks": ["Plane-wave PAW DFT in our DFT code, on a neutral, free-standing sheet. r²SCAN+rVV10 (in TaS₂ and NbS₂, rev-vdW-DF2) relaxed the minima and paths, which the learned potential PET-MAD-S 1.6 proposed, and the other functionals are single points at its structures. The barriers are unchecked, as we found no measured one for a metal's passage through a known opening. Against related measurements, mostly on supported sheets or bulk crystals, r²SCAN+rVV10 missed two of our marks. Taking a top under the free atom's energy plus 0.3 eV as passable, it gave 4 of 5 reported outcomes (3 of them inferred with DFT's help), but not the only one that was blocked, Au at bilayer silica. For K on graphene it gave a binding 46% (0.46 eV) stronger, and a height just over 7% lower, than those on graphite, against marks of 25% and 7%. It met our marks on 6 bond lengths in graphene's holes (1.2% off on average; 4 are EXAFS fits of N-doped carbon powders) and on adatoms' sites and magnetism (5 of 6 right, but not Co's site). The search can miss a lower path or minimum. A second one, with other random starts and twice the effort, moved 5 of 58 random cases' barriers by over 0.1 eV: one down by 0.4 eV (53%), and four up by 8 to 14%. Another learned potential led DFT to a barrier over 0.1 eV lower in 2 of 27 (by 4 to 5%), and to such a deeper minimum in 1 of 28 (by 7% of its binding). Cells about twice as large moved 10 barriers by 0.05 eV on average (1.5% of their mean, but 45% of the smallest), and their binding energies by up to 7%, though the cases that depend most on the k-mesh weren't among them. In 4 cases VASP, on the same structures, differed by up to 0.02 eV in the barrier (at most 8%) and up to 0.13 eV in the binding energy (29% of that one)."], "members": [{"member": "no defect", "r²SCAN+rVV10": 3.45, "HSE06+rVV10": 3.17, "rev-vdW-DF2": 3.21, "RPBE": 2.89}, {"member": "one S vacancy in the upper face", "r²SCAN+rVV10": 3.4, "HSE06+rVV10": 3.36, "rev-vdW-DF2": 3.08, "RPBE": 2.79}, {"member": "two S vacancies, one in each face and as close as they can be", "note": "In r²SCAN+rVV10 a minimum away from the opening lies 0.16 eV deeper. ", "r²SCAN+rVV10": 3.09, "HSE06+rVV10": 3.16, "rev-vdW-DF2": 2.8, "RPBE": 2.49}], "agreement": {"margin": 0.1, "all methods": {"on_each_member's_sign": {"agree": 3, "disagree": 0}, "on_each_pair's_order": {"agree": 1, "disagree": 1, "too_close_to_tell": 1}}, "HSE06+rVV10 against r²SCAN+rVV10": {"on_each_member's_sign": {"agree": 3, "disagree": 0}, "on_each_pair's_order": {"agree": 1, "disagree": 0, "too_close_to_tell": 2}, "mean_difference": -0.0833, "mean_absolute_difference_as_percent_of_the_mean_size": 3.9, "mean_absolute_difference_in_changes_between_members_as_percent_of_their_mean_size": 97.2}, "rev-vdW-DF2 against r²SCAN+rVV10": {"on_each_member's_sign": {"agree": 3, "disagree": 0}, "on_each_pair's_order": {"agree": 2, "disagree": 0, "too_close_to_tell": 1}, "mean_difference": -0.283, "mean_absolute_difference_as_percent_of_the_mean_size": 8.6, "mean_absolute_difference_in_changes_between_members_as_percent_of_their_mean_size": 22.2}, "RPBE against r²SCAN+rVV10": {"on_each_member's_sign": {"agree": 3, "disagree": 0}, "on_each_pair's_order": {"agree": 2, "disagree": 0, "too_close_to_tell": 1}, "mean_difference": -0.59, "mean_absolute_difference_as_percent_of_the_mean_size": 17.8, "mean_absolute_difference_in_changes_between_members_as_percent_of_their_mean_size": 13.9}}}]}